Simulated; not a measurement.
{"formula": "CdReO4I", "space_group": "C2/m", "property": "relaxed structure and formation energy", "method": {"name": "r²SCAN", "program": "our DFT code", "known_error": "On oxides and halides in our tests, it missed measured formation enthalpies by 0.07 eV per atom and volumes by 1% on average. Its competing phases and elements may have used any of our builds. Put on one zero, their energies agreed within 0.13 meV per atom in nine of ten, but about one magnetic run in fifty ended in another state."}, "notes": ["A learned potential took the relaxation's first steps, and DFT finished it. No distortion of lower symmetry was looked for, except any that an order of spins or orbitals brings, so the crystal may be unstable against one.", "The values with spin–orbit coupling rest on a further run, with no atom moved. All the others leave it out. In our tests on six compounds, our DFT code and VASP differed by 0.01 eV per atom on average in the coupling's effect on the formation energy.", "The hull is built from a list of measured and predicted phases of these elements, in the same method. Most of those were relaxed by a learned potential and then loosely by DFT, which in a few left the potential's cell as it was.", "In our tests the cohesive energies of 22 transition metals missed by 0.4 eV per atom on average, and a compound carries its elements' errors in proportion.", "A label such as O1 counts that element's sites, in the structure's order.", "Our list of phases has no other structure of this formula, so none was compared.", "The gap of an oxide of Zn, Cd, In or tetravalent Sn in r²SCAN is often half the real one."], "values": {"formation_energy_eV_per_atom": -1.487, "energy_above_hull_meV_per_atom": 14, "cohesive_energy_eV_per_atom": 4.52, "band_gap_eV": 2.3, "gap_is_direct": false, "least_direct_gap_eV": 2.31, "density_g_per_cm3": 4.99, "volume_Å3_per_atom": 23.27, "magnetic_order": "none", "formation_energy_with_spin_orbit_eV_per_atom": -1.473, "band_gap_with_spin_orbit_eV": 2.21, "least_direct_gap_with_spin_orbit_eV": 2.22, "dimensions_of_bonding": 3, "is_polar": false, "nearest_neighbours_Å": {"Re–O": 1.72, "Cd–O": 2.35, "Cd–I": 2.84}, "neighbours": {"Cd": "4 O (2 at 2.35 and 2 at 2.39 Å) and 2 I at 2.84 and 2.85 Å [CdO₄I₂ octahedron, angles 75 to 106°]", "Re": "4 O (2 at 1.72 and 2 at 1.73 Å) [ReO₄ tetrahedron]", "O1": "1 Re at 1.73 Å and 1 Cd at 2.35 Å (Re–O–Cd 156°)", "O2": "1 Re at 1.73 Å and 1 Cd at 2.35 Å (Re–O–Cd 165°)", "O3": "1 Re at 1.72 Å and 1 Cd at 2.39 Å (Re–O–Cd 160°)", "I": "2 Cd at 2.84 and 2.85 Å (86° apart)"}, "shortest_distances_of_other_pairs_Å": {"Cd–Cd": 3.89, "Cd–Re": 3.99}, "lowest_mixture_of_other_formulas": [{"formula": "CdRe2O8", "space_group": "P-3m1", "share_of_atoms": 0.786, "formation_energy_eV_per_atom": -1.712, "structure_is_by_analogy": true}, {"formula": "CdI2", "space_group": "P6_3mc", "share_of_atoms": 0.214, "formation_energy_eV_per_atom": -0.728, "structure_is_from": "the Materials Project"}], "energy_above_that_mixture_meV_per_atom": 14}, "structure": {"cell": {"a": 9.946, "b": 7.399, "c": 10.167, "beta": 119.45}, "sites": [["Cd", "4i", 0.1718, 0, 0.2057], ["Re", "4i", 0.3703, 0, 0.655], ["O", "4i", 0.243, 0, 0.4627], ["O", "4i", 0.4419, 0, 0.3135], ["O", "8j", 0.1628, 0.3109, 0.2659], ["I", "4i", 0.1549, 0, 0.9191]], "relaxed_in": "r²SCAN", "before_relaxation": {"source": "a calculated one from the Alexandria database", "space_group": "C2/m", "cell": {"a": 10.384, "b": 7.621, "c": 10.012, "beta": 119.48}, "sites": [["Cd", "4i", 0.1686, 0, 0.2023], ["Re", "4i", 0.3783, 0, 0.6631], ["O", "4i", 0.2551, 0, 0.4643], ["O", "4i", 0.4387, 0, 0.3016], ["O", "8j", 0.1546, 0.3136, 0.2559], ["I", "4i", 0.1455, 0, 0.9104]]}}, "notes_on_the_results": {"notes": ["Through its 4 O and 2 I, Cd shares an edge with 1 Cd, and corners with 4 Re. Through its 4 O, Re shares corners with 4 Cd.", "The formation energy is relative to hcp Cd, hcp Re, O₂ molecules and solid I₂.", "No moments survive from a start with parallel spins.", "The band gap is indirect, from the zone-boundary point k = (1, 0, −0.5) to a point near k = (0.77, 0, −0.12). At their nearest, the two edges' k-points lie 0.24 Å⁻¹ apart. The least direct gap lies at a point near k = (0.9, 0, −0.2). Here k is in the reciprocal axes of the conventional cell."]}, "run_times": {"relaxation_and_ground_state": ["The learned potential PET-MAD, first guess at the structure, which DFT may not use (14 atoms): 18 s on 4 vCPUs (Intel Xeon).", "Our DFT code, r²SCAN single point, 2 runs (14 atoms): 14 s (24 k-points) and 24 s (36 k-points, spin-polarised) on 4 vCPUs (Intel Xeon).", "Our DFT code, r²SCAN single point (14 atoms, 147 k-points): 16 s on 16 vCPUs (Intel Xeon).", "Our DFT code, r²SCAN relaxation (14 atoms, 36 k-points, 7 steps): 10 s on 16 vCPUs (Intel Xeon).", "Our DFT code, r²SCAN single point with band energies (14 atoms, 36 k-points, bands at 77 k-points): 19 s on 16 vCPUs (Intel Xeon).", "Our DFT code, r²SCAN single point with band energies, 2 runs (14 atoms, 36 k-points): 24 s (bands at 15 k-points) and 29 s (bands at 29 k-points) on 4 vCPUs (Intel Xeon).", "Our DFT code, r²SCAN+SOC single point with band energies (14 atoms, 24 k-points, bands at 12 k-points): 10 s on 16 vCPUs (AMD EPYC).", "Together these used 22 vCPU-minutes."]}}